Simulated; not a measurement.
{"formula": "Pb2CdPtO6", "space_group": "Cmmm", "property": "optical response and colour of a metal", "method": {"name": "r²SCAN", "program": "dft", "known_error": "In our tests on 21 metals, its reflectance near 633 nm missed the measured one by 4 percentage points in the median, but by 19 to 28 in copper, TiN and AuAl₂, and in an earlier test by 38 in VN."}, "notes": ["The spectrum is that of independent particles, without local fields or spin–orbit coupling. The free electrons' damping isn't calculated, but taken as 0.1 eV. The transitions between bands are smeared by 0.1 eV, and their lifetimes, which would smooth peaks and dips, are left out.", "A reflectance is a flat surface's at normal incidence, and the colour is that of its mirror reflection in daylight. They and ε are means over polarisations. The film is free-standing and has that mean ε, and the sunlight is AM1.5G. The sphere is far smaller than the wavelength, and a value for a range is a mean over photon energy.", "These are the figures of the magnetic order that is given, and can change much with that order. The plasma energy and colour can be far off if the moments are false.", "The lowest plasmon is taken as the first energy at which ε₁ rises through zero with an ε₂ under 2, or under 5 if that zero is sharp.", "The remaining notes are on the crystal's structure and ground state.", "Without a U, r²SCAN can turn an insulating oxide or halide with moments into a metal.", "r²SCAN can give a metal moments that are too large, or that the real one lacks, and can choose the wrong order."], "caution": "The crystal's structure or ground state is in some doubt; see the notes after the results.", "values": {"unscreened_plasma_energy_of_free_electrons_eV": 1.66, "least_unscreened_plasma_energy_over_polarisations_eV": 1.13, "polarisation_of_plasmon_and_onset": "along c", "lowest_plasmon_eV": null, "interband_onset_eV": null, "reflectance_percent": {"450 nm": 21, "550 nm": 21, "633 nm": 22, "650 nm": 22}, "permittivity_at_633_nm": {"ε1": 4.9, "ε2": 4.2}, "interband_ε2": {"0.5 eV": 4.6, "0.75 eV": 6.1, "1 eV": 5.0, "1.25 eV": 4.9, "1.5 eV": 4.2, "2 eV": 4.1, "3 eV": 3.7, "5 eV": 4.4}, "colour_CIELAB": {"L*": 53, "a*": 0, "b*": 1, "C*": 1}, "sunlight_absorbed_by_an_opaque_piece_percent": 76, "daylight_through_a_10_nm_film_percent": 65, "width_of_hyperbolic_range_eV": 0.14, "absorption_of_a_small_sphere_in_water_um2_per_um3": {"400 to 700 nm": 13, "700 to 1350 nm": 7.5}, "mean_interband_ε2_from_800_to_2500_nm": 5.1}, "structure": {"cell": {"a": 7.663, "b": 10.596, "c": 3.439}, "sites": [["Pb", "4e", 0.25, 0.25, 0], ["Cd", "2c", 0.5, 0, 0.5], ["Pt", "2d", 0, 0, 0.5], ["O", "4i", 0, 0.3519, 0], ["O", "8q", 0.1931, 0.1244, 0.5]], "relaxed_in": "r²SCAN", "starting_structure": "a calculated one, made by putting other elements into a structure from the Materials Project or the Crystallography Open Database and relaxing it with the learned potential PET-OMat"}, "ground_state": {"method": "r²SCAN", "program": "dft", "energy_above_hull_meV_per_atom": 62, "magnetic_order": "ferromagnetic", "kind_of_order_is_decided_in_this_method": false}, "notes_on_the_results": {"notes": ["The free electrons' plasma energy is 1.66 eV (1.3 along a, 1.1 along b and 2.3 along c). The plasmon is given for light polarised along c, where the crystal conducts best. That polarisation's ε₁ first rises through zero at 0.75 eV, but with an ε₂ of 8.6 that is too damped to count as a plasmon. That polarisation has no plasmon up to 24 eV.", "Up to 8 eV, the mean ε₂ of the transitions between bands has local peaks of 6.2 at 0.8 eV, 4.3 at 2.7 eV, 5.4 at 4.8 eV and 4.8 at 6.9 eV. For light polarised along c, the ε₂ of the transitions between bands is already over 1 at 0.3 eV, the lowest energy that is looked at, so no onset is given.", "At 633 nm, depending on the polarisation, it reflects 27% along a, 20% along b and 19% along c, a contrast of 8 points.", "Between 0.5 and 5 eV, a small sphere of it in water absorbs with its most prominent peak at 3.00 eV, where its cross-section for each volume is 17 μm² per μm³ and ε is 3.4 + 4.8i for the polarisation that absorbs most. By 5 eV that cross-section has risen further, to 38. The sphere's plasmon needs ε₁ near −3.5 and a small ε₂.", "From 0.36 eV to 0.50 eV the crystal is hyperbolic: ε₁ is negative for one polarisation and positive for another, and in both larger in size than ε₂. The loss matters least at 0.41 eV, where ε is 1.5 + 4.9i along a, 8.1 + 6.4i along b and −18 + 10i along c. Its lower end is set by the positive ε₁, and just beyond it ε is 5.6 + 5.8i along b. Its upper end is set by the negative ε₁, and just beyond it ε is −7.4 + 8.0i along c.", "The remaining notes are on the crystal's structure and ground state.", "The magnetic order is undecided, since the lowest states are too close to rank with confidence.", "Spin–orbit coupling takes the ground state's density of states at the Fermi level from 0.12 to 0.14 per eV per atom."]}, "run_times": {"this_property": ["r²SCAN single point with independent-particle optics (10 atoms, 660 k-points, 330-point k-mesh for the optics, 101 bands, k·p interpolation between the k-points, spin-polarised): 78 s on 16 vCPUs (Intel Xeon)."]}}